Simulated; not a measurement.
{"formula": "Ba5Hf4S13", "space_group": "I4/mmm", "property": "spin–orbit splittings at the band edges", "method": {"name": "r²SCAN with spin–orbit coupling", "program": "dft", "known_error": "In our tests on 11 semiconductors with no atom heavier than tellurium, r²SCAN's split-off energies were typically 5% under the measured ones (in Carrier and Wei, arXiv:cond-mat/0403409), while its gaps are usually too narrow, and its spin splittings have had only one test against measurement (Sakano et al., arXiv:1205.3005)."}, "notes": ["The bands, and so the gap, were made self-consistent with spin–orbit coupling, with no atom moved.", "The crystal has an inversion, which with time reversal keeps every level twofold, so no band's spins are split.", "Coordinates of k are in the reciprocal axes of the conventional cell."], "caution": "The crystal's structure or ground state is in some doubt; see the notes after the results.", "values": {"r²SCAN_gap_without_the_coupling_eV": 0.93, "r²SCAN_gap_with_the_coupling_eV": 0.91, "valence_top_at": "zone-boundary point k = (0.5, 0.5, 0)", "conduction_bottom_at": "Γ", "valence_spin_splitting_meV": 0, "valence_spin_splitting_coefficient_α_eV_Å": 0, "conduction_spin_splitting_meV": 0, "conduction_spin_splitting_coefficient_α_eV_Å": 0}, "structure": {"cell": {"a": 4.965, "c": 45.407}, "sites": [["Ba", "2a", 0, 0, 0], ["Ba", "4e", 0, 0, 0.1072], ["Ba", "4e", 0, 0, 0.211], ["Hf", "4e", 0, 0, 0.3339], ["Hf", "4e", 0, 0, 0.4449], ["S", "2b", 0, 0, 0.5], ["S", "4e", 0, 0, 0.2792], ["S", "4e", 0, 0, 0.3903], ["S", "8g", 0, 0.5, 0.0546], ["S", "8g", 0, 0.5, 0.1632]], "relaxed_in": "r²SCAN+rVV10", "starting_structure": "a calculated one from the Materials Project"}, "ground_state": {"method": "r²SCAN+rVV10", "program": "dft", "energy_above_hull_meV_per_atom": 14, "magnetic_order": "none"}, "notes_on_the_results": {"notes": ["Without the coupling, neither edge is a threefold level that lies clear of the other bands, so no split-off energy is given.", "The remaining notes are on the crystal's structure and ground state.", "At its size, the gap in r²SCAN+rVV10 is typically 20 to 40% too narrow, by our tests, and can be under half the real one."]}, "run_times": {"this_property": ["r²SCAN single point, 2 runs (22 atoms): 17 s (25 k-points) and 24 s (81 k-points) on 4 vCPUs (AMD EPYC).", "r²SCAN single point with band energies, 2 runs (22 atoms, 49 k-points): 10 s (bands at 11 k-points) and 16 s (bands at 45 k-points) on 16 vCPUs (AMD EPYC).", "r²SCAN+SOC single point with band energies (22 atoms, 49 k-points, with a search for the band edges over many further k-points): 56 s on 16 vCPUs (AMD EPYC).", "Together these used 25 vCPU-minutes."]}}